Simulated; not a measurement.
{"material": "amorphous La₀.₈Be₀.₂O₁.₄ on GaN", "family": "amorphous insulators on GaN and silicon carbide", "design": {"channel": "GaN", "host": "La", "guest": "Be", "share": 0.2, "nitrogen": 0}, "what": "one cell of amorphous La₀.₈Be₀.₂O₁.₄", "formula": "Be8La32O56", "method": "Quenched from the melt with the learned potential PET-MAD, which also gave the vibrations, and relaxed with its cell in r²SCAN (our DFT code). The gap with vibrations is from one snapshot, so its difference from the gap at rest is noisy. A gap is at Γ. It passes over one filled level for every 20 anions, and up to as many empty ones that are spread over fewer than ten atoms. The optical permittivity is from r²SCAN in VASP.", "check_against_measurements": {"summary": "Barriers for holes were compared with 18 photoemission values from three groups, mostly of simple oxides on GaN. A change of insulator within one group's values was 0.63 eV off, against 1.03 eV for predicting no change, but among the metal oxides alone it was hardly better than predicting no change. Barriers for electrons failed the same check (1.6 eV off, no better than no change), and oxynitrides, the interface's own dipole and the other properties are unchecked.", "properties": {"barrier for holes": {"bar": "missed, with an error in a change of 0.63 eV, where 0.5 was allowed and predicting no change gives 1.03", "least_change_taken_as_resolved": "0.65 eV"}}, "failed": {"barrier for electrons": "an error in a change of 1.63 eV, against a bar of 0.50 and 1.60 for predicting no change"}}, "known_limit": "Against 12 measured cases on GaN and SiC, ten of this method's conduction edges were within about 0.8 eV, as often high as low. MgO's was about 3 eV too low, and that of an oxide of Al and Ti 1.5 eV too high. So a change in the barrier for electrons between insulators was no better than predicting none.", "caveats": ["By our own rule, a cell is partly crystallised if its cations' strongest Bragg peak is over half a perfect crystal's. Glassy ones have 0.15 to 0.4 of it, and some lie between.", "The hybrid's gaps of these glasses can miss those of real films by about 2 eV either way. Silica's is 9.9 eV against a measured 8.9 (Afanas'ev and Stesmans, 2000), and MgO's barriers on GaN are 2.3 eV for holes and 0.1 for electrons, against a measured 1.2 and 2.8 (Supardan and colleagues, 2019)."], "quench_ps": 13.8, "partly_crystallised": false, "density_g_cm3": 5.48, "optical_permittivity_zz": 3.764, "gap_ev": {"r2scan": 3.668, "hse06": 4.692, "dielectric_dependent_pbe0": 5.567, "dielectric_dependent_pbe0_with_vibrations": 5.444}, "cations": {"Be": {"anions_around": 3.375, "median_bond_angstrom": 1.557}, "La": {"anions_around": 6.25, "median_bond_angstrom": 2.462}}, "largest_force_left_ev_angstrom": 0.048, "structure_from_learned_potential": {"lattice_angstrom": [[11.636, 0.0, 0.0], [0.0, 11.636, 0.0], [0.0, 0.0, 11.636]], "sites_fractional": [["O", 0.7188, 0.1681, 0.0954], ["La", 0.4985, 0.3215, 0.7377], ["La", 0.1866, 0.3058, 0.281], ["O", 0.49, 0.9098, 0.9263], ["La", 0.0398, 0.6245, 0.7352], ["La", 0.158, 0.7344, 0.0139], ["O", 0.4064, 0.0972, 0.1676], ["O", 0.7284, 0.1811, 0.3649], ["O", 0.3862, 0.3971, 0.35], ["O", 0.9663, 0.8037, 0.0483], ["La", 0.6866, 0.3891, 0.0153], ["O", 0.082, 0.5684, 0.1402], ["La", 0.7356, 0.0709, 0.5257], ["O", 0.6272, 0.2306, 0.6036], ["La", 0.8566, 0.2718, 0.2406], ["Be", 0.6279, 0.6041, 0.9093], ["La", 0.8707, 0.7765, 0.5407], ["O", 0.1573, 0.8402, 0.8188], ["La", 0.6865, 0.5439, 0.6401], ["O", 0.1967, 0.6098, 0.8691], ["La", 0.5641, 0.8072, 0.4156], ["Be", 0.9724, 0.4803, 0.1626], ["O", 0.9646, 0.2425, 0.6473], ["O", 0.5986, 0.5853, 0.0405], ["O", 0.3475, 0.7071, 0.1213], ["La", 0.587, 0.0878, 0.9469], ["O", 0.7263, 0.9246, 0.3626], ["O", 0.2608, 0.1135, 0.352], ["La", 0.6108, 0.056, 0.246], ["O", 0.1048, 0.4203, 0.9443], ["Be", 0.2082, 0.4804, 0.88], ["O", 0.507, 0.4581, 0.5823], ["O", 0.5743, 0.9696, 0.557], ["O", 0.6687, 0.7335, 0.5819], ["O", 0.3856, 0.9035, 0.695], ["O", 0.1386, 0.4495, 0.4125], ["O", 0.886, 0.5645, 0.6228], ["O", 0.6541, 0.2546, 0.8608], ["La", 0.5756, 0.8599, 0.7318], ["La", 0.1637, 0.2808, 0.7218], ["La", 0.255, 0.8002, 0.5778], ["Be", 0.2841, 0.0636, 0.1224], ["O", 0.6569, 0.7297, 0.8772], ["O", 0.0112, 0.2291, 0.3728], ["O", 0.0947, 0.867, 0.3053], ["La", 0.4405, 0.5121, 0.1855], ["O", 0.4836, 0.1442, 0.3763], ["La", 0.3893, 0.0696, 0.5443], ["La", 0.7504, 0.5603, 0.2943], ["O", 0.9122, 0.0698, 0.1618], ["O", 0.92, 0.0334, 0.879], ["O", 0.0401, 0.3475, 0.132], ["O", 0.1545, 0.113, 0.8415], ["O", 0.6773, 0.3903, 0.2328], ["O", 0.6319, 0.4968, 0.8313], ["La", 0.0763, 0.0439, 0.418], ["Be", 0.3802, 0.1261, 0.296], ["O", 0.3017, 0.3968, 0.8324], ["O", 0.5655, 0.6411, 0.2972], ["O", 0.1194, 0.4599, 0.6466], ["Be", 0.9741, 0.3836, 0.9984], ["O", 0.4949, 0.356, 0.0628], ["O", 0.9233, 0.975, 0.5457], ["O", 0.6965, 0.006, 0.7983], ["La", 0.3018, 0.8496, 0.2612], ["O", 0.9317, 0.4703, 0.2943], ["Be", 0.1364, 0.4505, 0.0814], ["La", 0.3063, 0.9735, 0.8663], ["O", 0.274, 0.6657, 0.4205], ["La", 0.0371, 0.9677, 0.7251], ["O", 0.184, 0.9968, 0.5785], ["O", 0.07, 0.7261, 0.5611], ["O", 0.891, 0.7107, 0.3483], ["La", 0.0851, 0.6303, 0.344], ["O", 0.3289, 0.2668, 0.6084], ["La", 0.8253, 0.8522, 0.9113], ["O", 0.5059, 0.8826, 0.2338], ["La", 0.3348, 0.2831, 0.998], ["O", 0.9133, 0.7984, 0.7428], ["O", 0.262, 0.4259, 0.1245], ["O", 0.7447, 0.4513, 0.465], ["O", 0.9174, 0.2784, 0.9338], ["La", 0.5365, 0.7769, 0.0685], ["La", 0.5817, 0.3296, 0.4224], ["La", 0.0404, 0.1349, 0.0102], ["La", 0.3114, 0.4757, 0.5153], ["O", 0.7323, 0.9446, 0.081], ["Be", 0.7968, 0.0619, 0.0964], ["O", 0.8784, 0.4653, 0.0629], ["O", 0.2474, 0.9445, 0.0753], ["O", 0.4211, 0.1539, 0.8568], ["La", 0.8236, 0.1912, 0.7852], ["La", 0.9591, 0.3978, 0.5124], ["O", 0.3723, 0.8891, 0.4426], ["La", 0.9004, 0.8687, 0.2226], ["O", 0.2069, 0.1692, 0.1115]]}, "structure_after_r2scan": {"lattice_angstrom": [[11.44, -0.024, -0.038], [-0.024, 11.889, -0.518], [-0.038, -0.518, 12.083]], "sites_fractional": [["O", 0.7212, 0.1629, 0.0967], ["La", 0.5081, 0.317, 0.7469], ["La", 0.1949, 0.3029, 0.2898], ["O", 0.4935, 0.9079, 0.9106], ["La", 0.0749, 0.6482, 0.6894], ["La", 0.1229, 0.6757, 0.0355], ["O", 0.4097, 0.0902, 0.1796], ["O", 0.7302, 0.1871, 0.3608], ["O", 0.392, 0.3826, 0.3706], ["O", 0.9554, 0.7854, 0.0368], ["La", 0.6895, 0.4119, 0.0086], ["O", 0.0712, 0.564, 0.1816], ["La", 0.739, 0.0805, 0.5124], ["O", 0.5887, 0.2054, 0.6038], ["La", 0.8529, 0.2683, 0.2397], ["Be", 0.6414, 0.6047, 0.8865], ["La", 0.8612, 0.7932, 0.5275], ["O", 0.1763, 0.8408, 0.7516], ["La", 0.6812, 0.5561, 0.6497], ["O", 0.1463, 0.5997, 0.8582], ["La", 0.5639, 0.8165, 0.3897], ["Be", 0.9653, 0.4712, 0.1879], ["O", 0.9495, 0.2252, 0.6549], ["O", 0.6233, 0.6101, 0.0127], ["O", 0.3133, 0.7386, 0.0958], ["La", 0.5867, 0.0929, 0.9448], ["O", 0.7313, 0.9355, 0.3447], ["O", 0.2603, 0.1117, 0.3476], ["La", 0.6168, 0.0496, 0.2348], ["O", 0.1143, 0.4434, 0.9888], ["Be", 0.1732, 0.4772, 0.8779], ["O", 0.5122, 0.4517, 0.6077], ["O", 0.5987, 0.9542, 0.548], ["O", 0.6647, 0.7106, 0.544], ["O", 0.4012, 0.935, 0.6816], ["O", 0.1401, 0.4474, 0.4203], ["O", 0.9331, 0.5923, 0.5391], ["O", 0.6659, 0.254, 0.8669], ["La", 0.5843, 0.8662, 0.7148], ["La", 0.1569, 0.2501, 0.7134], ["La", 0.2631, 0.8262, 0.5656], ["Be", 0.2984, 0.0922, 0.108], ["O", 0.6583, 0.7102, 0.8218], ["O", 0.0123, 0.2262, 0.3761], ["O", 0.0892, 0.8915, 0.2794], ["La", 0.4628, 0.4835, 0.2221], ["O", 0.4923, 0.1288, 0.3807], ["La", 0.4041, 0.0794, 0.547], ["La", 0.7464, 0.5586, 0.3559], ["O", 0.916, 0.0678, 0.1572], ["O", 0.9284, 0.0134, 0.885], ["O", 0.0467, 0.3496, 0.1532], ["O", 0.1503, 0.1039, 0.8373], ["O", 0.6527, 0.402, 0.2636], ["O", 0.649, 0.4846, 0.8247], ["La", 0.0749, 0.0471, 0.4226], ["Be", 0.385, 0.1223, 0.3047], ["O", 0.2684, 0.3953, 0.8279], ["O", 0.5665, 0.6367, 0.3007], ["O", 0.1072, 0.4297, 0.6471], ["Be", 0.9881, 0.3712, 0.0247], ["O", 0.4992, 0.3772, 0.0514], ["O", 0.9133, 0.9877, 0.5456], ["O", 0.7007, 0.0037, 0.8016], ["La", 0.2917, 0.8954, 0.2268], ["O", 0.9174, 0.4624, 0.31], ["Be", 0.1402, 0.4523, 0.1219], ["La", 0.3062, 0.9725, 0.8555], ["O", 0.2421, 0.6352, 0.5691], ["La", 0.0338, 0.965, 0.7098], ["O", 0.1839, 0.0405, 0.5834], ["O", 0.0676, 0.7947, 0.5234], ["O", 0.8811, 0.7174, 0.3372], ["La", 0.0641, 0.6219, 0.382], ["O", 0.3354, 0.2594, 0.6187], ["La", 0.8269, 0.8442, 0.9008], ["O", 0.5101, 0.8745, 0.2085], ["La", 0.3211, 0.3168, 0.9905], ["O", 0.913, 0.7931, 0.7259], ["O", 0.2694, 0.4365, 0.1586], ["O", 0.7459, 0.43, 0.5045], ["O", 0.9545, 0.2639, 0.9458], ["La", 0.5107, 0.7718, 0.042], ["La", 0.5776, 0.3199, 0.4408], ["La", 0.0586, 0.1077, 0.0171], ["La", 0.3007, 0.4522, 0.5515], ["O", 0.7353, 0.943, 0.0692], ["Be", 0.8016, 0.0572, 0.0904], ["O", 0.8787, 0.4443, 0.0836], ["O", 0.2408, 0.9859, 0.0513], ["O", 0.4165, 0.1623, 0.8745], ["La", 0.841, 0.1774, 0.8063], ["La", 0.9607, 0.3815, 0.516], ["O", 0.367, 0.8784, 0.4117], ["La", 0.896, 0.8634, 0.2128], ["O", 0.2281, 0.1985, 0.1046]]}, "run_times": ["r²SCAN and HSE06 on the channel's crystal in our DFT code (4 atoms): 11 s on 16 vCPUs (Intel Xeon).", "melt, quench and vibrations of the glass with PET-MAD, 6 runs (96 atoms): 1,559 to 2,398 s each on 4 vCPUs (AMD EPYC).", "r²SCAN relaxation of the glass in our DFT code, 6 runs (96 atoms): 263 to 1,312 s each on 16 vCPUs (Intel Xeon).", "levels of the glass in our DFT code, once with HSE06 and twice with dielectric-dependent PBE0, 6 runs (96 atoms): 370 to 572 s each on 16 vCPUs (Intel Xeon).", "melt and quench of the insulator on the channel with PET-MAD, 10 runs (285 atoms): 829 to 1,765 s each on 16 vCPUs (AMD EPYC, Intel Xeon).", "r²SCAN relaxation of the stack in our DFT code, 10 runs (375 atoms): 429 to 1,520 s each on 16 vCPUs (Intel Xeon)."]}